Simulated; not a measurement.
{"formula": "Nd2Ni2In", "space_group": "P4/mbm", "property": "optical response and colour of a metal", "method": {"name": "r²SCAN", "program": "our DFT code", "known_error": "In our tests on 21 metals, its reflectance near 633 nm missed the measured one by 4 percentage points in the median, but by 19 to 28 in copper, TiN and AuAl₂, and in an earlier test by 38 in VN."}, "notes": ["The spectrum is that of independent particles, without local fields or spin–orbit coupling. The free electrons' damping isn't calculated, but taken as 0.1 eV. The transitions between bands are smeared by 0.1 eV, and their lifetimes, which would smooth peaks and dips, are left out.", "A reflectance is a flat surface's at normal incidence, and the colour is that of its mirror reflection in daylight. They and ε are means over polarisations. The film is free-standing and has that mean ε, and the sunlight is AM1.5G. The sphere is far smaller than the wavelength, and a value for a range is a mean over photon energy.", "The 4f electrons of Nd are held in the core, so every transition from or to them is missing.", "The lowest plasmon is taken as the first energy at which ε₁ rises through zero with an ε₂ under 2, or under 5 if that zero is sharp. The strongest peak of energy loss can lie far higher. Over 8 eV ε₁ often grazes zero, so the plasmon can be many eV wide, and another zero could have counted. Its energy hasn't been tested against measurement.", "The remaining notes are on the crystal's structure and ground state.", "A real form can lie above another if it is made at high pressure or temperature. DFT can also misrank two forms, as r²SCAN puts rutile above anatase, and hcp Co above bcc.", "Nd is calculated as trivalent, with its 4f electrons held in the core, so their moment and levels are left out. Its PAW file is pslibrary's, regenerated with an added f projector that was set by agreement with VASP."], "structure": {"cell": {"a": 7.507, "c": 3.815}, "sites": [["Nd", "4g", 0.1785, 0.6785, 0], ["Ni", "4h", 0.3844, 0.8844, 0.5], ["In", "2b", 0, 0, 0.5]], "relaxed_in": "r²SCAN", "starting_structure": "a calculated one from the Materials Project"}, "values": {"unscreened_plasma_energy_of_free_electrons_eV": 3.63, "least_unscreened_plasma_energy_over_polarisations_eV": 3.29, "polarisation_of_plasmon_and_onset": "along c", "lowest_plasmon_eV": 12.86, "interband_onset_eV": null, "reflectance_percent": {"450 nm": 55, "550 nm": 58, "633 nm": 56, "650 nm": 57}, "permittivity_at_633_nm": {"ε1": -2.7, "ε2": 19}, "interband_ε2": {"0.5 eV": 91, "0.75 eV": 60, "1 eV": 34, "1.25 eV": 25, "1.5 eV": 26, "2 eV": 19, "3 eV": 12, "5 eV": 6.6}, "plasmonic_quality_−ε1/ε2_at_633_nm": 0.14, "colour_CIELAB": {"L*": 80, "a*": -2, "b*": 2, "C*": 3}, "sunlight_absorbed_by_an_opaque_piece_percent": 38, "daylight_through_a_10_nm_film_percent": 22, "width_of_hyperbolic_range_eV": 0.0, "absorption_of_a_small_sphere_in_water_um2_per_um3": {"400 to 700 nm": 17, "700 to 1350 nm": 5.3}, "mean_interband_ε2_from_800_to_2500_nm": 44}, "ground_state": {"method": "r²SCAN", "program": "our DFT code", "energy_above_hull_meV_per_atom": 25, "magnetic_order_without_4f_moments": "none"}, "notes_on_the_results": {"notes": ["The free electrons' plasma energy is 3.63 eV (3.3 across c and 4.2 along c). The plasmon is given for light polarised along c, where the crystal conducts best. That polarisation's ε₁ first rises through zero at 1.22 eV, but with an ε₂ of 26 that is too damped to count as a plasmon. The lowest zero that is sharp, or has little loss, is the plasmon at 12.86 eV.", "For light polarised along c, the ε₂ of the transitions between bands is already over 1 at 0.3 eV, the lowest energy that is looked at, so no onset is given. A clear window, in which it stays under 1 just above the plasmon, is looked for only where the plasmon lies under 5 eV.", "At 633 nm, by axis, ε is −4.4 + 19i across c and 0.62 + 21i along c. Depending on the polarisation, it reflects 57% across c and 54% along c, a contrast of 4 points by the unrounded values.", "The absorption of a small sphere of it in water has no strong, clear peak between 0.5 and 5 eV, but rises to 78 μm² per μm³ by 5 eV. The sphere's plasmon needs ε₁ near −3.5 and a small ε₂.", "From 1.93 eV to 2.16 eV, ε₁ is negative for one polarisation and positive for another, and that is the widest of several such stretches. But to count as hyperbolic it has to be larger in size than ε₂ in both, and no such range is 0.05 eV wide. Within that stretch it comes nearest at 2.04 eV, where ε is −3.8 + 19i across c and 1.6 + 22i along c.", "The remaining notes are on the crystal's structure and ground state.", "The crystal's relaxation began in space group Pbam with 10 atoms in the primitive cell, and ended within 0.03 Å of the higher symmetry of space group P4/mbm.", "The crystal lies 25 meV per atom above another structure of this formula, one built by analogy with a form of Sm₂Ni₂In, in space group Cmmm."]}, "run_times": {"this_property": ["Our DFT code, r²SCAN single point with independent-particle optics (10 atoms, 256 k-points, 176 bands, k·p interpolation between the k-points): 3.2 min on 4 vCPUs (AMD EPYC)."]}}